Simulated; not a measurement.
{"formula": "K2PuCl5", "space_group": "Pnma", "property": "magnetic ordering temperature, exchange couplings and magnons", "method": {"name": "r²SCAN+U (U = 1 eV on Pu) fit to collinear orders' energies, with a classical Monte Carlo", "program": "The DFT code and UppASD 6.0.2", "known_error": "Our tests had too few crystals with such spins to give its error."}, "notes": ["These values belong to the calculated collinear order, which may well not be the real one, and another order would have others.", "The couplings are from the energies of collinear orders, with the relaxed crystal held. 15 runs were made, in cells of up to 64 atoms. The k-meshes have 8 to 18 points.", "The Curie–Weiss temperature is much rougher than an ordering temperature, and can have the wrong sign where couplings compete.", "With the same couplings, quantum spins S would have mean-field and Curie–Weiss temperatures (S + 1)/S times as large as these classical ones.", "With a U the couplings and magnons may still be too strong. Classical spins order too low, which can hide that in the temperature.", "The remaining notes are on the crystal's structure and ground state.", "With spin–orbit coupling a gap in r²SCAN+U is usually too narrow, so it needn't be nearer the real one than the gap without.", "r²SCAN+U can choose the wrong magnetic order, or give one to a crystal that really has none."], "caution": "The crystal's structure or ground state is in some doubt; see the notes after the results.", "values": {"curie_temperature_K": null}, "structure": {"cell": {"a": 12.727, "b": 8.798, "c": 7.958}, "sites": [["K", "8d", 0.1705, 0.0049, 0.0523], ["Pu", "4c", 0.0035, 0.25, 0.5698], ["Cl", "4c", 0.0078, 0.25, 0.9233], ["Cl", "4c", 0.1814, 0.25, 0.3731], ["Cl", "4c", 0.2947, 0.25, 0.8368], ["Cl", "8d", 0.0785, 0.5404, 0.6668]], "relaxed_in": "r²SCAN+U (U = 1 eV on Pu)", "starting_structure": "a measured one from the Crystallography Open Database"}, "ground_state": {"method": "r²SCAN+U", "program": "dft", "energy_above_hull_meV_per_atom": 0, "magnetic_order": "ferromagnetic", "kind_of_order_is_decided_in_this_method": false}, "notes_on_the_results": {"notes": ["Because of the f moments of Pu, none of the figures below is given as a value.", "They are fitted to E = −Σ J e·e over pairs of unit vectors, so a positive J favours parallel spins. There are 7 couplings, out to 8.8 Å, which take in those of longer bonds. Of the couplings, 2 are too small to tell from none, and taken as none. The fit misses the energies by 0.00 meV per spin, where those energies span 0.43 meV per spin. The spins are Pu 5.0 μB, by the orders' net moments. Spin–orbit coupling is left out, and the functional describes the f moments of Pu badly, so what follows may be far from the truth.", "The chief couplings in meV, each with the first atom's number of such neighbours: Pu–Pu +0.13 (2 at 4.54 Å), +0.08 (2 at 6.98 Å), 0.00 (4 at 8.14 Å), 0.00 (4 at 8.76 Å).", "All of one atom's couplings add up to: Pu +0.45 meV.", "In the model this order is stable against every small turn, so no spiral, canting or other order lies lower.", "In a classical Monte Carlo (UppASD) it orders at 1.1 K, against 1.7 K in mean field. The Curie–Weiss temperature is +1.7 K for these classical spins.", "Magnons, by UppASD's linear spin-wave theory without anisotropy: their band is 0.35 meV wide, and the stiffness D of ħω = Dq² is 0.85 meV Å², the geometric mean of three principal values that run from 0.39 to 1.4. That is an exchange stiffness A of 0.01 pJ/m.", "The remaining notes are on the crystal's structure and ground state.", "The ground state's moments on plutonium are the spins alone, without the orbital moments that spin–orbit coupling brings. The real moments on plutonium, and their order, may be quite different, or they may vanish.", "The magnetic order is undecided, since the lowest states are too close to rank with confidence.", "The ground state's band edges weren't searched for again with spin–orbit coupling, so its gap with that may be too wide."]}, "run_times": {"this_property": ["r²SCAN+U single point, 15 runs (spin-polarised): from 51 s (32 atoms, 18 k-points) to 3.5 min (64 atoms, 8 k-points) on 16 vCPUs (AMD EPYC), summing to 31 min.", "UppASD, classical Heisenberg Monte Carlo temperature scan with the model's ground state and spin waves (4 spins and 24 couplings per cell, supercells of some thousands of spins): 19 s on 16 vCPUs (AMD EPYC).", "Together these used 8.4 vCPU-hours."]}}